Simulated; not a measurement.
{"formula": "Sr2CuN", "space_group": "Cmcm", "property": "band gap", "method": {"name": "HSE06, without phonons or spin–orbit coupling", "program": "our DFT code", "known_error": "In our tests HSE06 closed several narrow gaps, of up to 0.3 eV, and an optical one of 0.75 eV. A zero can also be false where the real crystal has a lower symmetry."}, "notes": ["The calculation keeps the crystal's symmetry, so it could miss a gap that needs orbitals or charges to order, or atoms to pair."], "caution": "The crystal's structure or ground state is in some doubt; see the notes after the results.", "structure": {"cell": {"a": 3.799, "b": 19.1, "c": 5.099}, "sites": [["Sr", "4c", 0, 0.0999, 0.25], ["Sr", "4c", 0, 0.2853, 0.25], ["Cu", "4c", 0, 0.4728, 0.25], ["N", "4c", 0, 0.6907, 0.25]], "relaxed_in": "r²SCAN", "starting_structure": "a guess, made by putting other elements into a known structure and scaling its cell"}, "values": {"band_gap_eV": 0.0}, "ground_state": {"method": "r²SCAN", "program": "our DFT code", "energy_above_hull_meV_per_atom": 165, "band_gap_eV": 0.0, "magnetic_order": "none"}, "repeats": [{"of": "relaxation and ground state", "report": ["VASP relaxed Sr₂CuN again in r²SCAN, from our DFT code's structure but with its own starting spins, with VASP's own PAW files and energies of the elements. Our DFT code's values are in brackets.", "It has space group Cmcm, with a = 3.793 Å (3.799 Å), b = 19.092 Å (19.100 Å), c = 5.104 Å (5.099 Å), and no atom shifted by more than 0.007 Å within the cell.", "Formation energy: −0.353 eV per atom (−0.348).", "Volume: 23.10 Å³ per atom (23.13).", "Gap in HSE06: 0.00 eV (0.00).", "Gap in r²SCAN: 0.00 eV (0.00)."], "run_times": {"this_calculation": ["The learned potential PET-OMat, finite-difference Hessian to precondition DFT's relaxation, 2 runs (8 atoms): 7 to 8 s each on 4 vCPUs (Intel Xeon).", "Our DFT code, HSE06 single point with band energies (8 atoms, 36 k-points, bands at 2 k-points): 15 s on 16 vCPUs (AMD EPYC)."]}}], "notes_on_the_results": {"notes": ["The valence and conduction bands overlap, by at least 0.20 eV.", "The remaining notes are on the crystal's structure and ground state.", "The ground state's bands, in r²SCAN, touch or overlap only slightly, and that functional can close a real gap."]}, "run_times": {"this_property": ["Our DFT code, HSE06 single point with band energies (8 atoms, 100 k-points, bands at 10 k-points): 26 s on 16 vCPUs (AMD EPYC).", "Our DFT code, HSE06 single point (8 atoms, 100 k-points): 17 s on 16 vCPUs (AMD EPYC).", "Together these used 11 vCPU-minutes."]}}